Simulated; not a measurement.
{"formula": "Pd5AgZn4", "space_group": "P4/mmm", "property": "plasma frequency and Fermi velocity", "method": {"name": "r²SCAN", "program": "The DFT code and BoltzTraP2 26.3.1", "known_error": "In our tests on 28 metals, its plasma frequencies missed the measured ones by 13% in the median and were mostly too high, most of all in the magnets Fe and FeSn, at 1.7 and 2.6 times the measured."}, "notes": ["BoltzTraP2 interpolated the bands from 156 irreducible k-points. The sums over the Fermi surface are at 300 K, without spin–orbit coupling. The plasma frequency is Drude's, unscreened. All electrons are taken to have one mean free path λ, which isn't calculated. Correlations that make electrons heavier are left out."], "values": {"plasma_frequency_eV": 6.89, "rms_fermi_velocity_1e5_m_per_s": 10.9, "resistivity_times_mean_free_path_1e-16_ohm_m2": 11.8, "lowest_plasma_frequency_eV": 6.36, "highest_plasma_frequency_eV": 7.83, "resistivity_times_mean_free_path_along_best_axis_1e-16_ohm_m2": 9.68, "resistivity_times_mean_free_path_along_worst_axis_1e-16_ohm_m2": 13.3}, "structure": {"cell": {"a": 2.917, "c": 16.846}, "sites": [["Pd", "1a", 0, 0, 0], ["Pd", "2g", 0, 0, 0.1944], ["Pd", "2g", 0, 0, 0.3843], ["Ag", "1d", 0.5, 0.5, 0.5], ["Zn", "2h", 0.5, 0.5, 0.0975], ["Zn", "2h", 0.5, 0.5, 0.2928]], "relaxed_in": "r²SCAN", "starting_structure": "a calculated one from the Alexandria database"}, "ground_state": {"method": "r²SCAN", "program": "dft", "energy_above_hull_meV_per_atom": 1, "magnetic_order": "none"}, "notes_on_the_results": {"notes": ["The plasma frequency is 6.36 eV in the ab plane and 7.83 along c, with a root mean square of 6.89. On their own k-mesh, these sums have 0.22 states per eV and atom at the Fermi level.", "The resistivity times λ is 13.3 × 10⁻¹⁶ Ω m² in the ab plane and 9.68 along c, with a harmonic mean of 11.8."]}, "run_times": {"this_property": ["r²SCAN single point with band energies (10 atoms, 392 k-points, bands at 63 k-points): 24 s on 4 vCPUs (AMD EPYC).", "r²SCAN single point with band energies, 2 runs (10 atoms, 392 k-points): 10 s (bands at 156 k-points) and 18 s (bands at 320 k-points) on 16 vCPUs (AMD EPYC).", "BoltzTraP2, band interpolation and Boltzmann transport, 2 runs (10 atoms, 11 bands): 15 s (156 irreducible k-points) and 16 s (63 irreducible k-points) on 4 vCPUs (AMD EPYC).", "Together these used 11 vCPU-minutes."]}}